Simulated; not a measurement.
{"formula": "Au6GaAl3", "space_group": "P2_1/m", "property": "orbital make-up of the electronic states", "method": {"name": "r²SCAN, with Löwdin's projections of the states", "program": "our DFT code", "known_error": "In our tests on 61 crystals, our DFT code and VASP agreed within 0.05 eV on a centre and 1 point on a share nine times in ten, but another choice of orbitals often changes a share by 10 to 60% of itself, and typically moves a centre by 0.1 eV, or by 0.3 for an early metal's d and 0.7 for a metal's p."}, "notes": ["Our DFT code projects the states on free atoms' orbitals, made orthogonal by Löwdin's method, and our own script averages over energy, so counts and shares are approximate.", "A shell's centre is the mean energy of the middle 80% of its filled states, over all its element's atoms, and its marks are the means around their 10% and 90% points. Its count includes its share of the bonds, so a formally empty shell has one too.", "Energies are from the Fermi level, and states are counted down to −12 eV, or −17 for Ga 4s, Ga 4p and Al 3p. A shell may have gaps between its marks, so its centre is a mean and needn't be a level. Weight in a distant band can pull a mark far out, and the centre too.", "Densities of states are of both spins, and are converged to about 5%, except beside narrow peaks and in dips. Those at the Fermi level are averaged over about 0.1 eV, so beside a steep edge they take in its tail.", "The rest of the states lies in shells that aren't named, such as most elements' outer s, or in no orbital, as between the atoms. Most metals' empty p shells aren't projected on, so their neighbours' counts and shares take in part of that weight.", "These states are calculated without spin–orbit coupling, which would split Au 5d."], "structure": {"cell": {"a": 9.538, "b": 3.37, "c": 11.15, "beta": 104.02}, "sites": [["Au", "2e", 0.1267, 0.25, 0.2396], ["Au", "2e", 0.1246, 0.25, 0.88], ["Au", "2e", 0.194, 0.25, 0.5088], ["Au", "2e", 0.3716, 0.25, 0.1123], ["Au", "2e", 0.6301, 0.25, 0.6587], ["Au", "2e", 0.7316, 0.25, 0.2703], ["Ga", "2e", 0.996, 0.25, 0.6288], ["Al", "2e", 0.4172, 0.25, 0.8916], ["Al", "2e", 0.5669, 0.25, 0.42], ["Al", "2e", 0.8625, 0.25, 0.9407]], "relaxed_in": "r²SCAN", "starting_structure": "a calculated one from the Alexandria database"}, "values": {"filled_shells": {"Au 5d": {"electrons_per_atom": 9.6, "centre_eV": -5.25, "lower_mark_eV": -6.8, "upper_mark_eV": -3.6}, "Ga 4s": {"electrons_per_atom": 1.4, "centre_eV": -6.43, "lower_mark_eV": -9.9, "upper_mark_eV": -1.1}, "Ga 4p": {"electrons_per_atom": 2.3, "centre_eV": -4.28, "lower_mark_eV": -8.3, "upper_mark_eV": -0.6}, "Al 3p": {"electrons_per_atom": 2.3, "centre_eV": -4.37, "lower_mark_eV": -8.2, "upper_mark_eV": -0.7}}, "states_at_the_fermi_level_per_eV_per_atom": 0.23, "mean_states_per_eV_per_atom_in_ranges_from_the_fermi_level": {"−1.5 to 0 eV": 0.29, "−0.3 to 0 eV": 0.26, "0 to 0.3 eV": 0.21, "0 to 1.5 eV": 0.26}, "shares_at_the_fermi_level_percent": {"Al 3p": 34, "Au 5d": 16, "Ga 4p": 13, "Ga 4s": 5, "the rest": 33}, "states_at_the_fermi_level_per_eV_per_atom_of_its_element": {"Au 5d": 0.06, "Ga 4s": 0.11, "Ga 4p": 0.3, "Al 3p": 0.26}}, "ground_state": {"method": "r²SCAN", "program": "our DFT code", "energy_above_hull_meV_per_atom": 51, "magnetic_order": "none"}, "notes_on_the_results": {"notes": ["Within 1.5 eV of the Fermi level the density of states, per eV and atom and averaged over about 0.1 eV, is highest (0.33) at +1.15 eV. Within 1.5 eV of the Fermi level it is lowest (0.20) at +0.25 eV."]}, "run_times": {"this_property": ["Our DFT code, r²SCAN single point with density of states (20 atoms, 176 k-points, 798-point k-mesh for the density of states): 87 s on 16 vCPUs (Intel Xeon)."]}}